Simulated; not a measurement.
{"formula": "Cu2Co(AsO4)2", "space_group": "P-1", "property": "magnetic ordering temperature, exchange couplings and magnons", "method": {"name": "r²SCAN+U (U = 3 eV on Cu and 2.3 eV on Co) fit to collinear orders' energies, with a classical Monte Carlo", "program": "The DFT code and UppASD 6.0.2", "known_error": "On oxides and fluorides with a U it was mostly too low, and came within a quarter of the measured ordering temperature for 7 of 9 in our first test but only 1 of 11 in a second, where it gave 0.1 to 2 times the measured one, and it was far too high for a ferromagnetic iodide."}, "notes": ["The couplings are from the energies of collinear orders, with the relaxed crystal held. 47 runs were made, in cells of up to 26 atoms. The k-meshes have 32 to 75 points.", "The magnons are from linear spin-wave theory without anisotropy.", "Without a U, this fit gave KCuF₃ five times its measured temperature, so with spins on Cu its temperatures may be far too high.", "The Curie–Weiss temperature is much rougher than an ordering temperature, and can have the wrong sign where couplings compete.", "A coupling's neighbours are the number of such pairs that an atom of its first site has, on average.", "With a U the couplings and magnons may still be too strong. Classical spins order too low, which can hide that in the temperature.", "The remaining notes are on the crystal's structure and ground state.", "In our tests on ten oxides and oxychlorides of divalent Cu, the gap in r²SCAN with a U missed measured ones by 0.4 eV on average, and was from 1.0 too narrow to 0.4 too wide.", "r²SCAN+U can choose the wrong magnetic order, or give one to a crystal that really has none.", "Where Cu is beyond divalent, the gap and the moments can be false: r²SCAN with a U gave both to LaCuO₃, whose films are paramagnetic metals (Wang et al., arXiv:2504.07369, 2025)."], "structure": {"cell": {"a": 5.115, "b": 5.421, "c": 6.342, "alpha": 71.51, "beta": 86.19, "gamma": 67.83}, "sites": [["Cu", "2i", 0.2753, 0.2148, 0.3222], ["Co", "1a", 0, 0, 0], ["As", "2i", 0.3583, 0.363, 0.778], ["O", "2i", 0.1354, 0.6879, 0.6494], ["O", "2i", 0.2298, 0.2147, 0.0219], ["O", "2i", 0.3194, 0.6388, 0.176], ["O", "2i", 0.3706, 0.1396, 0.6332]], "relaxed_in": "r²SCAN+U (U = 3 eV on Cu and 2.3 eV on Co)", "starting_structure": "a calculated one from the Open Quantum Materials Database"}, "values": {"neel_temperature_K": 30, "mean_field_temperature_K": 50, "curie_weiss_temperature_K": -28, "model_keeps_the_order": true, "magnon_bandwidth_meV": 29, "fastest_magnon_speed_km_per_s": 4.7, "slowest_magnon_speed_km_per_s": 1.2, "mean_spins_with_what_they_induce_μB": {"Cu": 1.0, "Co": 3.0}, "chief_couplings": [{"pair": "Cu–Cu", "distance_Å": 3.02, "neighbours": 1, "spins": "opposed", "J_meV": -6.63}, {"pair": "Cu–Cu", "distance_Å": 4.38, "neighbours": 1, "spins": "opposed", "J_meV": 0.08}, {"pair": "Cu–Cu", "distance_Å": 5.26, "neighbours": 1, "spins": "parallel", "J_meV": -0.09}, {"pair": "Cu–Cu", "distance_Å": 5.31, "neighbours": 1, "spins": "parallel", "J_meV": -1.28}, {"pair": "Cu–Cu", "distance_Å": 5.51, "neighbours": 1, "spins": "opposed", "J_meV": -0.13}, {"pair": "Cu–Cu", "distance_Å": 5.88, "neighbours": 2, "spins": "parallel", "J_meV": 0.27}, {"pair": "Cu–Cu", "distance_Å": 6.34, "neighbours": 2, "spins": "opposed", "J_meV": -2.03}, {"pair": "Cu–Cu", "distance_Å": 6.91, "neighbours": 2, "spins": "opposed", "J_meV": 0.01}, {"pair": "Cu–Co", "distance_Å": 3.26, "neighbours": 1, "spins": "opposed", "J_meV": -2.16}, {"pair": "Cu–Co", "distance_Å": 3.82, "neighbours": 1, "spins": "opposed", "J_meV": -0.59}, {"pair": "Cu–Co", "distance_Å": 4.06, "neighbours": 1, "spins": "opposed", "J_meV": 0.14}, {"pair": "Cu–Co", "distance_Å": 4.37, "neighbours": 1, "spins": "parallel", "J_meV": 0.25}, {"pair": "Cu–Co", "distance_Å": 5.41, "neighbours": 1, "spins": "parallel", "J_meV": -0.14}, {"pair": "Cu–Co", "distance_Å": 6.34, "neighbours": 1, "spins": "opposed", "J_meV": -1.73}, {"pair": "Cu–Co", "distance_Å": 6.43, "neighbours": 1, "spins": "parallel", "J_meV": -0.03}, {"pair": "Co–Co", "distance_Å": 5.12, "neighbours": 2, "spins": "parallel", "J_meV": -0.21}, {"pair": "Co–Co", "distance_Å": 5.42, "neighbours": 2, "spins": "parallel", "J_meV": -0.03}, {"pair": "Co–Co", "distance_Å": 6.91, "neighbours": 2, "spins": "opposed", "J_meV": -0.03}]}, "ground_state": {"method": "r²SCAN+U", "program": "dft", "energy_above_hull_meV_per_atom": 30, "magnetic_order": "antiferromagnetic"}, "notes_on_the_results": {"notes": ["They are fitted to E = −Σ J e·e over pairs of unit vectors, so a positive J favours parallel spins. There are 26 couplings, out to 6.9 Å, which take in those of longer bonds. Of the couplings, 8 are too small to tell from none, and taken as none. The fit has no separate term for 2 bonds within that reach. The fit misses the energies by 0.02 meV per spin, where those energies span 13 meV per spin.", "All of one atom's couplings add up to: Cu +14.3, Co +8.42 meV. In such a sum each counts as positive where it favours this order. In the model, parallel spins lie 13 meV per spin above this order, with the structure held.", "In the model this order is stable against every small turn, so no spiral, canting or other order lies lower.", "With the same couplings, quantum spins that all had one S would have mean-field and Curie–Weiss temperatures (S + 1)/S times as large as these classical ones. But the model's moments differ in size, and if the real spins do too, no such factor holds."]}, "run_times": {"this_property": ["r²SCAN+U single point, 44 runs (26 atoms, spin-polarised): from 13 s (32 k-points) to 41 s (36 k-points) on 16 vCPUs (AMD EPYC), summing to 18 min.", "r²SCAN+U single point, 3 runs (13 atoms, 75 k-points, spin-polarised): 30 to 57 s each on 4 vCPUs (AMD EPYC), summing to 2.1 min.", "UppASD, classical Heisenberg Monte Carlo temperature scan with the model's ground state and spin waves (6 spins and 56 couplings per cell, supercells of some thousands of spins): 27 s on 16 vCPUs (AMD EPYC).", "Together these used 5.0 vCPU-hours."]}}